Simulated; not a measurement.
{"formula": "Sc5Si6", "space_group": "Cmmm", "property": "electric field gradients and quadrupole couplings", "method": {"name": "r²SCAN", "program": "dft", "known_error": "In our tests on 74 crystals, 83 quadrupole couplings of various elements lay typically 10% from the measured ones, and within 25% four times in five, though small ones can be far off."}, "notes": ["The gradients are for atoms at rest. Vzz is the tensor's principal value of largest size. A coupling is the size of eQVzz/h, for the isotope's tabulated quadrupole moment Q (Stone, IAEA, INDC(NDS)-0833, 2021). A site's number counts its element's sites in the structure's order."], "caution": "Some of these results are doubtful; see the notes after them.", "structure": {"cell": {"a": 3.702, "b": 26.775, "c": 3.942}, "sites": [["Sc", "2a", 0, 0, 0], ["Sc", "4i", 0, 0.3843, 0], ["Sc", "4j", 0, 0.1988, 0.5], ["Si", "4i", 0, 0.2795, 0], ["Si", "4j", 0, 0.0972, 0.5], ["Si", "4j", 0, 0.4576, 0.5]], "relaxed_in": "r²SCAN", "starting_structure": "a calculated one from the Alexandria database"}, "values": {"sites": {"Sc1": {"Vzz_1e21_V_per_m2": 0.97, "asymmetry": 0.55, "Vzz_axis": "along b", "isotope": "45Sc", "quadrupole_coupling_size_MHz": 5.14, "highest_NQR_line_MHz": 1.07}, "Sc2": {"Vzz_1e21_V_per_m2": -0.55, "asymmetry": 0.15, "Vzz_axis": "along a", "isotope": "45Sc", "quadrupole_coupling_size_MHz": 2.94, "highest_NQR_line_MHz": 0.629}, "Sc3": {"Vzz_1e21_V_per_m2": 0.32, "asymmetry": 0.53, "Vzz_axis": "along c", "isotope": "45Sc", "quadrupole_coupling_size_MHz": 1.71, "highest_NQR_line_MHz": 0.356}, "Si1": {"Vzz_1e21_V_per_m2": -2.35, "asymmetry": 0.59}, "Si2": {"Vzz_1e21_V_per_m2": -2.2, "asymmetry": 0.85}, "Si3": {"Vzz_1e21_V_per_m2": -1.96, "asymmetry": 0.04}}}, "ground_state": {"method": "r²SCAN", "program": "dft", "energy_above_hull_meV_per_atom": 29, "magnetic_order": "none"}, "notes_on_the_results": {"notes": ["At Sc3, a coarser mesh of k-points changes the gradient by 7%.", "At Si1, Si2 and Si3, a coarser mesh of k-points may change the gradient by up to a quarter, or by 0.04 × 10²¹ V/m² where it is small.", "Where the asymmetry is near 1, Vzz's sign and axis say little."]}, "run_times": {"this_property": ["r²SCAN single point with electric field gradients, 2 runs (11 atoms): 7 s (585 k-points) and 10 s (1,040 k-points) on 16 vCPUs (AMD EPYC)."]}}